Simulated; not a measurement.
{"formula": "YbPd", "space_group": "Pnma", "property": "relaxed structure and formation energy", "method": {"name": "r²SCAN", "program": "our DFT code", "known_error": "On alloys and other crystals with few anions or none in our tests, it missed measured formation enthalpies by 0.05 eV per atom and volumes by 1.5% on average. Its competing phases and elements may have used any of our builds. Put on one zero, their energies agreed within 0.13 meV per atom in nine of ten, but about one magnetic run in fifty ended in another state."}, "notes": ["A learned potential took the relaxation's first steps, and DFT finished it. No distortion of lower symmetry was looked for, except any that an order of spins or orbitals brings, so the crystal may be unstable against one.", "The values with spin–orbit coupling rest on a further run, with no atom moved and the spins started along c. All the others leave it out. In our tests on six compounds, our DFT code and VASP differed by 0.01 eV per atom on average in the coupling's effect on the formation energy.", "The hull is built from a list of measured and predicted phases of these elements, in the same method. Most of those were relaxed by a learned potential and then loosely by DFT, which in a few left the potential's cell as it was.", "In our tests the cohesive energies of 22 transition metals missed by 0.4 eV per atom on average, and a compound carries its elements' errors in proportion.", "The formation energy is relative to fcc Yb and fcc Pd (ferromagnetic in r²SCAN, unlike the real metal; the moments lower that metal by about 10 meV per Pd atom).", "r²SCAN binds trivalent Yb too weakly, by about 0.6 eV for each Yb atom beyond its usual error, and divalent YbCl₂ by 0.4, in our tests against measurement. It also puts Yb's filled 4f levels too high, which narrows the gap of a compound of divalent Yb or closes it."], "caution": "Some of these results are doubtful; see the notes after them.", "values": {"formation_energy_eV_per_atom": -0.838, "energy_above_hull_meV_per_atom": 0, "cohesive_energy_eV_per_atom": 3.9, "band_gap_eV": 0.0, "states_at_fermi_level_per_eV_per_atom": null, "unenhanced_sommerfeld_coefficient_mJ_per_K2_per_mol_of_atoms": null, "density_g_per_cm3": 10.52, "volume_Å3_per_atom": 22.06, "magnetic_order": "antiferromagnetic", "kind_of_order_is_decided_in_this_method": false, "net_moment_μB_per_formula_unit": 0.0, "formation_energy_with_spin_orbit_eV_per_atom": -0.867, "band_gap_with_spin_orbit_eV": 0.0, "states_at_fermi_level_with_spin_orbit_per_eV_per_atom": null, "dimensions_of_bonding": 3, "is_polar": false, "nearest_neighbours_Å": {"Pd–Pd": 2.81, "Yb–Pd": 2.95}, "neighbours": {"Yb": "7 Pd at 2.95 to 3.06 Å", "Pd": "2 Pd at 2.81 Å and 7 Yb at 2.95 to 3.06 Å"}, "shortest_distances_of_other_pairs_Å": {"Yb–Yb": 3.71}, "lowest_mixture_of_other_formulas": [{"formula": "Yb5Pd4", "space_group": "Pnma", "share_of_atoms": 0.562, "formation_energy_eV_per_atom": -0.796, "structure_is_by_analogy": true}, {"formula": "Yb3Pd4", "space_group": "R-3", "share_of_atoms": 0.438, "formation_energy_eV_per_atom": -0.822, "structure_is_from": "the Materials Project"}], "energy_above_that_mixture_meV_per_atom": -31}, "measured": ["Measured on YbPd (CsCl-type, Pm-3m): band gap 0 eV (a metal, no gap).", "Measured on YbPd (Pm-3m): formation enthalpy -132 kJ/mol (Knudsen effusion mass loss and mass spectrometry).", "Measured on YbPd (Pm-3m): formation enthalpy -132 kJ/mol, or -0.684 eV/atom (Knudsen effusion mass loss and mass spectrometry).", "Measured on YbPd (Pm-3m): volume 20.48 Å³/atom (diffraction).", "Measured on YbPd (Pm-3m): volume 20.35 Å³/atom (diffraction)."], "structure": {"cell": {"a": 7.146, "b": 4.365, "c": 5.658}, "sites": [["Yb", "4c", 0.1812, 0.25, 0.1382], ["Pd", "4c", 0.0392, 0.25, 0.6485]], "relaxed_in": "r²SCAN", "before_relaxation": {"source": "a calculated one from the Materials Project", "space_group": "Pnma", "cell": {"a": 7.163, "b": 4.409, "c": 5.634}, "sites": [["Yb", "4c", 0.18, 0.25, 0.135], ["Pd", "4c", 0.0411, 0.25, 0.6449]]}}, "notes_on_the_results": {"notes": ["Another structure of this formula, one built by analogy with a form of YPd, in space group Cmcm, lies 3 meV per atom below the crystal, which counts as a tie, and has nearly the same volume.", "Another structure of this formula, a measured one (COD 1539278) in space group Pm-3m, lies 12 meV per atom above the crystal.", "The relaxed crystal is itself among the listed phases, one from the Materials Project, and the Materials Project or the COD lists a sample in its space group.", "The magnetic order is undecided, since the lowest states are too close to rank with confidence. DFT often gives a metal weak moments that the real one lacks, so this one's may not be real.", "Spin–orbit coupling takes its largest spin moment from 0.31 to 0.19 μB.", "No value is given for the states at the Fermi level or the Sommerfeld coefficient, since the states vary too steeply with energy there for an average to describe them."]}, "run_times": {"relaxation_and_ground_state": ["Our DFT code, r²SCAN single point, 8 runs (8 atoms): from 10 s (200 k-points, light settings) to 53 s (200 k-points, spin-polarised, light settings) on 4 vCPUs (AMD EPYC), summing to 3.9 min.", "Our DFT code, r²SCAN single point, 11 runs (spin-polarised): from 18 s to 88 s (both of those: 16 atoms, 96 k-points, light settings) on 16 vCPUs, summing to 7.2 min.", "Our DFT code, r²SCAN relaxation (8 atoms, 200 k-points, spin-polarised, 6 steps): 22 s on 16 vCPUs (AMD EPYC).", "Our DFT code, r²SCAN single point with band energies (16 atoms, 240 k-points, bands at 199 k-points, spin-polarised): 1.8 min on 16 vCPUs (AMD EPYC).", "Our DFT code, r²SCAN single point with density of states (16 atoms, 64 k-points, 512-point k-mesh for the density of states, spin-polarised): 61 s on 16 vCPUs (AMD EPYC).", "Our DFT code, r²SCAN+SOC single point with density of states (16 atoms, 64 k-points, 512-point k-mesh for the density of states): 4.2 min on 16 vCPUs (AMD EPYC).", "Together these used 4.2 vCPU-hours."]}}